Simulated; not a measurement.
{"material": "amorphous Si₀.₇Hf₀.₃O₁.₇₁N₀.₁₉ on Si", "family": "amorphous insulators on silicon, germanium and other cubic channels", "design": {"channel": "Si", "host": "Si", "guest": "Hf", "share": 0.3, "nitrogen": 0.1}, "what": "one cell of amorphous Si₀.₇Hf₀.₃O₁.₇₁N₀.₁₉", "formula": "Hf12N8O68Si28", "method": "Quenched from the melt with the learned potential PET-MAD, which also gave the vibrations, and relaxed with its cell in r²SCAN (our DFT code). The gap with vibrations is from one snapshot, so its difference from the gap at rest is noisy. A gap is at Γ. It passes over one filled level for every 20 anions, and up to as many empty ones that are spread over fewer than ten atoms. The optical permittivity is from r²SCAN in VASP.", "check_against_measurements": {"summary": "This method failed its check, against internal photoemission from one group on 12 channels and photoemission from seven groups on silicon. Between channels, a change in the insulator's conduction edge over the channel's valence edge was 0.68 eV off (root mean square), where 0.5 was allowed and predicting no change gives 0.70. A change of insulator was 0.69 eV off for electrons, against 0.64, and 0.87 for holes, against 0.92. Without silica, both were about twice as far off as predicting no change. Against internal photoemission, the conduction edges of insulators other than silica lay 0.5 eV too low on silicon, on average, and 0.5 eV too high on germanium. Barriers for holes were 0.7 eV too high on average, and Al₂O₃'s and HfO₂'s on silicon 0.9 to 2.3 eV too high. Nine of the alloy channels weren't compared, SiGe among them. The channel's gap, which the barrier for electrons subtracts, is unchecked, as are the density, the permittivity and the bonds.", "properties": {}}, "caveats": ["By our own rule, a cell is partly crystallised if its cations' strongest Bragg peak is over half a perfect crystal's. Glassy ones have 0.15 to 0.4 of it, and some lie between.", "The hybrid's gaps of these glasses can miss those of real films by about 2 eV either way. Silica's is 9.9 eV against a measured 8.9 (Afanas'ev and Stesmans, 2000)."], "quench_ps": 13.8, "partly_crystallised": false, "density_g_cm3": 3.958, "optical_permittivity_zz": 2.699, "gap_ev": {"r2scan": 4.584, "hse06": 5.638, "dielectric_dependent_pbe0": 7.509, "dielectric_dependent_pbe0_with_vibrations": 7.194}, "cations": {"Hf": {"anions_around": 5.417, "median_bond_angstrom": 2.075}, "Si": {"anions_around": 4.0, "median_bond_angstrom": 1.633}}, "largest_force_left_ev_angstrom": 0.028, "structure_from_learned_potential": {"lattice_angstrom": [[12.043, 0.0, 0.0], [0.0, 12.043, 0.0], [0.0, 0.0, 12.043]], "sites_fractional": [["Hf", 0.966, 0.2851, 0.7952], ["O", 0.6708, 0.1471, 0.8202], ["O", 0.0144, 0.3033, 0.4645], ["O", 0.3217, 0.6378, 0.8239], ["O", 0.4852, 0.7493, 0.3149], ["O", 0.1244, 0.8797, 0.5165], ["Hf", 0.2386, 0.5572, 0.3585], ["Hf", 0.4746, 0.2039, 0.2801], ["O", 0.2029, 0.5001, 0.6883], ["Si", 0.7155, 0.1161, 0.186], ["O", 0.0849, 0.4113, 0.8644], ["O", 0.2836, 0.4153, 0.4549], ["Si", 0.2025, 0.6833, 0.1301], ["Si", 0.5092, 0.417, 0.6984], ["O", 0.1405, 0.0555, 0.2172], ["O", 0.7469, 0.5271, 0.7636], ["O", 0.8219, 0.3642, 0.374], ["Si", 0.8994, 0.0713, 0.3353], ["O", 0.9388, 0.9689, 0.6055], ["O", 0.5009, 0.5299, 0.7745], ["Si", 0.219, 0.7234, 0.8346], ["Hf", 0.0422, 0.5413, 0.9775], ["O", 0.4861, 0.5847, 0.1771], ["O", 0.1311, 0.6656, 0.9174], ["Hf", 0.7776, 0.1705, 0.9549], ["Si", 0.1997, 0.9104, 0.9998], ["O", 0.2937, 0.6065, 0.0628], ["N", 0.0742, 0.6325, 0.1298], ["O", 0.4315, 0.4299, 0.0374], ["O", 0.5413, 0.2812, 0.1507], ["O", 0.6265, 0.1334, 0.2811], ["O", 0.9488, 0.2306, 0.9602], ["O", 0.3031, 0.4681, 0.225], ["O", 0.0193, 0.5946, 0.6082], ["Si", 0.2123, 0.9324, 0.612], ["Si", 0.4556, 0.6499, 0.8287], ["O", 0.6514, 0.4511, 0.0593], ["O", 0.8227, 0.5906, 0.517], ["O", 0.9162, 0.5733, 0.8873], ["Si", 0.1517, 0.6141, 0.627], ["Si", 0.5703, 0.9623, 0.0316], ["O", 0.0671, 0.9324, 0.0029], ["Si", 0.2254, 0.1208, 0.1332], ["O", 0.0957, 0.3195, 0.6774], ["N", 0.9955, 0.4298, 0.1158], ["O", 0.3386, 0.1564, 0.1946], ["Si", 0.5856, 0.2485, 0.8142], ["Hf", 0.396, 0.9206, 0.8067], ["O", 0.2679, 0.0169, 0.5201], ["O", 0.9301, 0.7755, 0.5117], ["Hf", 0.3808, 0.8349, 0.2231], ["Si", 0.3448, 0.2162, 0.736], ["Si", 0.1738, 0.3925, 0.7633], ["Si", 0.8133, 0.63, 0.8205], ["O", 0.8712, 0.3607, 0.6788], ["Si", 0.5504, 0.3627, 0.0502], ["N", 0.2964, 0.2264, 0.6027], ["O", 0.7099, 0.7241, 0.1233], ["Si", 0.9979, 0.0045, 0.7206], ["Si", 0.3216, 0.1396, 0.498], ["Hf", 0.7871, 0.5254, 0.3742], ["O", 0.162, 0.72, 0.7099], ["Si", 0.3742, 0.5155, 0.1244], ["O", 0.8482, 0.1483, 0.4369], ["O", 0.2953, 0.9241, 0.3197], ["O", 0.6716, 0.8864, 0.9889], ["O", 0.8841, 0.8229, 0.0046], ["O", 0.2088, 0.1757, 0.4168], ["O", 0.4314, 0.1297, 0.4291], ["N", 0.729, 0.6831, 0.9164], ["N", 0.4666, 0.2857, 0.7524], ["O", 0.8922, 0.5734, 0.2638], ["O", 0.2565, 0.0267, 0.0377], ["O", 0.8057, 0.3259, 0.8658], ["O", 0.0883, 0.5066, 0.3222], ["O", 0.7923, 0.2119, 0.121], ["Si", 0.4273, 0.4288, 0.453], ["O", 0.4914, 0.9858, 0.9284], ["O", 0.4939, 0.6468, 0.9575], ["Si", 0.9443, 0.9287, 0.9485], ["Si", 0.7556, 0.785, 0.0103], ["O", 0.6371, 0.5783, 0.3359], ["O", 0.3171, 0.8745, 0.6627], ["O", 0.8632, 0.034, 0.9647], ["O", 0.8116, 0.0335, 0.2409], ["O", 0.2645, 0.3053, 0.8067], ["O", 0.964, 0.1298, 0.7524], ["O", 0.4815, 0.7749, 0.7849], ["O", 0.9567, 0.1959, 0.2816], ["O", 0.1468, 0.2229, 0.093], ["O", 0.2327, 0.8173, 0.101], ["O", 0.4705, 0.3456, 0.3595], ["O", 0.4231, 0.5563, 0.3906], ["O", 0.358, 0.0879, 0.7709], ["Hf", 0.1646, 0.0088, 0.3672], ["Si", 0.9061, 0.6661, 0.5899], ["O", 0.2616, 0.6945, 0.2559], ["N", 0.491, 0.4355, 0.5689], ["O", 0.5872, 0.2874, 0.9434], ["N", 0.9887, 0.9742, 0.3837], ["Si", 0.9066, 0.2655, 0.3985], ["O", 0.4944, 0.9165, 0.1344], ["Si", 0.7698, 0.398, 0.7559], ["Hf", 0.9901, 0.2648, 0.115], ["Si", 0.0122, 0.5341, 0.2127], ["Hf", 0.1684, 0.3096, 0.5194], ["N", 0.2554, 0.8537, 0.8838], ["O", 0.1315, 0.9967, 0.6984], ["O", 0.8566, 0.7003, 0.7116], ["O", 0.2098, 0.6267, 0.5084], ["Hf", 0.6267, 0.6095, 0.038], ["O", 0.6428, 0.3542, 0.7314], ["O", 0.6508, 0.0729, 0.0705], ["Si", 0.5138, 0.6193, 0.3094], ["Si", 0.9863, 0.8967, 0.503], ["O", 0.963, 0.9166, 0.8154]]}, "structure_after_r2scan": {"lattice_angstrom": [[12.027, 0.107, 0.099], [0.107, 11.894, -0.042], [0.099, -0.042, 12.109]], "sites_fractional": [["Hf", 0.9673, 0.2853, 0.7986], ["O", 0.6795, 0.1436, 0.817], ["O", 0.0158, 0.3008, 0.4673], ["O", 0.3225, 0.6364, 0.8197], ["O", 0.4852, 0.7486, 0.3099], ["O", 0.1263, 0.8805, 0.5174], ["Hf", 0.2364, 0.557, 0.3574], ["Hf", 0.474, 0.2052, 0.2795], ["O", 0.2, 0.4967, 0.6831], ["Si", 0.7158, 0.1159, 0.1857], ["O", 0.0855, 0.4133, 0.8654], ["O", 0.2823, 0.4168, 0.4561], ["Si", 0.2013, 0.6836, 0.1298], ["Si", 0.5109, 0.4153, 0.6996], ["O", 0.1443, 0.0563, 0.2219], ["O", 0.75, 0.5288, 0.7575], ["O", 0.8255, 0.3687, 0.3755], ["Si", 0.8989, 0.0712, 0.3352], ["O", 0.9392, 0.9683, 0.6092], ["O", 0.5064, 0.5261, 0.7815], ["Si", 0.2185, 0.7238, 0.8334], ["Hf", 0.039, 0.5459, 0.9771], ["O", 0.4846, 0.5793, 0.176], ["O", 0.1328, 0.6674, 0.9194], ["Hf", 0.778, 0.1719, 0.9549], ["Si", 0.1999, 0.9112, 0.0006], ["O", 0.292, 0.6023, 0.0629], ["N", 0.0723, 0.637, 0.1304], ["O", 0.4307, 0.4264, 0.033], ["O", 0.5437, 0.2862, 0.1529], ["O", 0.6259, 0.1322, 0.2817], ["O", 0.9471, 0.2338, 0.9621], ["O", 0.3034, 0.4629, 0.2251], ["O", 0.016, 0.5932, 0.6105], ["Si", 0.2142, 0.9308, 0.6124], ["Si", 0.4561, 0.6488, 0.8297], ["O", 0.6513, 0.4492, 0.0479], ["O", 0.82, 0.5941, 0.5178], ["O", 0.9177, 0.5782, 0.8814], ["Si", 0.1482, 0.6141, 0.6259], ["Si", 0.5684, 0.9657, 0.0301], ["O", 0.0663, 0.93, 0.0069], ["Si", 0.2251, 0.1234, 0.1355], ["O", 0.0983, 0.3133, 0.682], ["N", 0.9913, 0.4347, 0.1152], ["O", 0.3389, 0.1602, 0.1925], ["Si", 0.5902, 0.2442, 0.8117], ["Hf", 0.3973, 0.9197, 0.8052], ["O", 0.2716, 0.0146, 0.522], ["O", 0.9333, 0.7754, 0.5104], ["Hf", 0.38, 0.8339, 0.2199], ["Si", 0.3486, 0.216, 0.7333], ["Si", 0.1743, 0.3918, 0.7638], ["Si", 0.8122, 0.6329, 0.8167], ["O", 0.8743, 0.3557, 0.6785], ["Si", 0.551, 0.3601, 0.0469], ["N", 0.3014, 0.2279, 0.6013], ["O", 0.7073, 0.7216, 0.1212], ["Si", 0.9978, 0.0023, 0.7233], ["Si", 0.3247, 0.1375, 0.4975], ["Hf", 0.7863, 0.5301, 0.3752], ["O", 0.1587, 0.7193, 0.7114], ["Si", 0.3729, 0.511, 0.1239], ["O", 0.8461, 0.15, 0.437], ["O", 0.2979, 0.923, 0.3211], ["O", 0.6711, 0.8875, 0.9888], ["O", 0.8834, 0.8182, 0.0037], ["O", 0.2106, 0.176, 0.4201], ["O", 0.4317, 0.1237, 0.4231], ["N", 0.7257, 0.6831, 0.9142], ["N", 0.4717, 0.2812, 0.7501], ["O", 0.8909, 0.5811, 0.2668], ["O", 0.2548, 0.0288, 0.0375], ["O", 0.8047, 0.3297, 0.8661], ["O", 0.0874, 0.5083, 0.3197], ["O", 0.7915, 0.2131, 0.1221], ["Si", 0.4253, 0.4304, 0.4573], ["O", 0.4906, 0.9881, 0.9269], ["O", 0.4883, 0.6513, 0.9595], ["Si", 0.9451, 0.9254, 0.9507], ["Si", 0.7539, 0.7834, 0.0097], ["O", 0.6347, 0.5739, 0.3331], ["O", 0.3172, 0.8696, 0.6645], ["O", 0.8643, 0.0331, 0.9697], ["O", 0.8139, 0.0333, 0.2402], ["O", 0.2688, 0.3072, 0.806], ["O", 0.9606, 0.1281, 0.7587], ["O", 0.4847, 0.7727, 0.7835], ["O", 0.9571, 0.1963, 0.2826], ["O", 0.1427, 0.2245, 0.096], ["O", 0.2349, 0.8174, 0.0999], ["O", 0.4725, 0.3441, 0.3662], ["O", 0.4207, 0.5568, 0.3904], ["O", 0.3584, 0.0861, 0.7673], ["Hf", 0.1663, 0.0098, 0.3708], ["Si", 0.9039, 0.6684, 0.5897], ["O", 0.2602, 0.6935, 0.2543], ["N", 0.4861, 0.4421, 0.5735], ["O", 0.5874, 0.2783, 0.9427], ["N", 0.9899, 0.9748, 0.3856], ["Si", 0.9082, 0.2663, 0.4011], ["O", 0.492, 0.9195, 0.1323], ["Si", 0.7714, 0.3978, 0.7537], ["Hf", 0.9849, 0.2677, 0.1165], ["Si", 0.0106, 0.5389, 0.2127], ["Hf", 0.1689, 0.3114, 0.5232], ["N", 0.2559, 0.8547, 0.8831], ["O", 0.1316, 0.9979, 0.6985], ["O", 0.8532, 0.7073, 0.71], ["O", 0.2046, 0.6292, 0.5068], ["Hf", 0.623, 0.6097, 0.0346], ["O", 0.6455, 0.353, 0.7305], ["O", 0.6497, 0.0748, 0.0713], ["Si", 0.5115, 0.6161, 0.3071], ["Si", 0.9877, 0.8977, 0.5041], ["O", 0.967, 0.913, 0.8183]]}, "run_times": ["r²SCAN and HSE06 on the channel's crystal in our DFT code (8 atoms): 26 s on 16 vCPUs (Intel Xeon).", "melt, quench and vibrations of the glass with PET-MAD, 6 runs (116 atoms): 943 to 2,788 s each on 4 vCPUs (AMD EPYC, Intel Xeon).", "r²SCAN relaxation of the glass in our DFT code, 6 runs (116 atoms): 164 to 532 s each on 16 vCPUs (AMD EPYC, Intel Xeon).", "levels of the glass in our DFT code, once with HSE06 and twice with dielectric-dependent PBE0, 6 runs (116 atoms): 365 to 622 s each on 16 vCPUs (AMD EPYC, Intel Xeon).", "melt and quench of the insulator on the channel with PET-MAD, 10 runs (228 atoms): 996 to 1,320 s each on 16 vCPUs (AMD EPYC).", "r²SCAN relaxation of the stack in our DFT code, 10 runs (228 atoms): 113 to 448 s each on 16 vCPUs (Intel Xeon)."]}